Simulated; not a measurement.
{"formula": "Zr4Sn2CN", "space_group": "P-3m1", "property": "Mössbauer parameters", "of": {"nucleus": "119Sn"}, "method": {"name": "r²SCAN", "program": "dft", "known_error": "In our tests its isomer shifts missed 27 measured ones by 0.12 mm/s on average, and its splittings were typically a quarter off, and too large for tin(II)."}, "notes": ["The parameters are for atoms at rest. Velocities are for the γ ray of 23.87 keV. The splitting has the sign of eQVzz, for the excited level's tabulated quadrupole moment Q of −132 mb (Stone, IAEA, INDC(NDS)-0833, 2021).", "The isomer shift is against CaSnO₃ or SnO₂, from the density at the nucleus by a straight line that is fitted to the measured shifts of 27 sites. How well it ranks similar crystals hasn't been tested.", "Spin–orbit coupling is left out, which can move the gradients at and beside Sn. In our tests it moved some heavy elements' by next to nothing, and Bi's in Bi₂Se₃ by over half."], "values": {"sites": {"Sn": {"isomer_shift_mm_per_s": 2.04, "quadrupole_splitting_mm_per_s": 2.4, "Vzz_1e21_V_per_m2": -28.9, "asymmetry": 0, "Vzz_axis": "along c"}}}, "structure": {"cell": {"a": 3.341, "c": 14.631}, "sites": [["Zr", "2d", "1/3", "2/3", 0.086], ["Zr", "2d", "1/3", "2/3", 0.4151], ["Sn", "2d", "1/3", "2/3", 0.7487], ["C", "1a", 0, 0, 0], ["N", "1b", 0, 0, 0.5]], "relaxed_in": "r²SCAN", "starting_structure": "a calculated one from the Open Quantum Materials Database"}, "ground_state": {"method": "r²SCAN", "program": "dft", "energy_above_hull_meV_per_atom": 28, "magnetic_order": "none"}, "notes_on_the_results": {"notes": ["By Löwdin's projections, Sn's valence shell holds 1.43 s and 2.87 p electrons, of which the p orbital along the axis of Vzz holds 1.21 electrons, and the two across it 0.83 each on average. These counts move charge from anions to cations, so they compare only between sites with like neighbours, and to about 0.03 electron. In our tests such counts followed large changes of a gradient, but not always those of about 10%. In a few test crystals an s electron was worth about +3.6 mm/s of shift, and a p electron −0.4."]}, "run_times": {"this_property": ["r²SCAN single point with electric field gradients, 2 runs (8 atoms): 9 s (1,805 k-points) and 19 s (3,042 k-points) on 16 vCPUs (AMD EPYC).", "r²SCAN single point (8 atoms, 900 k-points): 19 s on 4 vCPUs (AMD EPYC).", "Together these used 8.7 vCPU-minutes."]}}